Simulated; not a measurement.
{"formula": "Sr2Mg5Ag5", "space_group": "Pmmm", "property": "relaxed structure and formation energy", "method": {"name": "r²SCAN", "program": "dft", "known_error": "On alloys and other crystals with few anions or none in our tests, it missed measured formation enthalpies by 0.05 eV per atom and volumes by 1.5% on average. Its competing phases and elements may have used any of our builds. Put on one zero, their energies agreed within 0.13 meV per atom in nine of ten, but about one magnetic run in fifty ended in another state."}, "notes": ["A learned potential took the relaxation's first steps, and DFT finished it. No distortion of lower symmetry was looked for, except any that an order of spins or orbitals brings, so the crystal may be unstable against one.", "The hull is built from a list of measured and predicted phases of these elements, in the same method. Most of those were relaxed by a learned potential and then loosely by DFT, which in a few left the potential's cell as it was.", "In our tests the cohesive energies of 22 transition metals missed by 0.4 eV per atom on average, and a compound carries its elements' errors in proportion.", "The states at the Fermi level are averaged over about 0.1 eV.", "A label such as Sr1 counts that element's sites, in the structure's order.", "The formation energy is relative to fcc Sr (ferromagnetic in r²SCAN, unlike the real metal; the moments lower that metal by about 8 meV per Sr atom), hcp Mg and fcc Ag.", "Our list of phases has no other structure of this formula, so none was compared."], "values": {"formation_energy_eV_per_atom": -0.203, "energy_above_hull_meV_per_atom": 22, "cohesive_energy_eV_per_atom": 2.41, "band_gap_eV": 0.0, "states_at_fermi_level_per_eV_per_atom": 0.48, "unenhanced_sommerfeld_coefficient_mJ_per_K2_per_mol_of_atoms": 1.13, "density_g_per_cm3": 4.92, "volume_Å3_per_atom": 23.5, "magnetic_order": "none", "dimensions_of_bonding": 3, "is_polar": false, "nearest_neighbours_Å": {"Mg–Ag": 2.85, "Ag–Ag": 2.86, "Sr–Ag": 3.37}, "neighbours": {"Sr1": "10 Ag (2 at 3.37, 4 at 3.45 and 4 at 3.79 Å) and 8 Mg at 3.69 Å", "Sr2": "6 Ag (2 at 3.40 and 4 at 3.46 Å) and 12 Mg (4 at 3.79 and 8 at 3.81 Å)", "Mg1": "4 Ag at 2.87 Å, 4 Mg at 3.05 Å and 4 Sr at 3.79 Å [icosahedron]", "Mg2": "5 Ag (2 at 2.85, 1 at 2.87 and 2 at 2.91 Å), 3 Mg (1 at 2.99, 1 at 3.03 and 1 at 3.05 Å) and 4 Sr (2 at 3.69 and 2 at 3.81 Å) [icosahedron]", "Ag1": "4 Ag at 2.86 Å, 4 Mg at 2.87 Å and 4 Sr at 3.79 Å [icosahedron]", "Ag2": "6 Mg (2 at 2.87 and 4 at 2.91 Å), 3 Sr (1 at 3.37 and 2 at 3.46 Å) and 3 Ag at 3.44 Å", "Ag3": "4 Mg at 2.85 Å, 5 Ag (2 at 2.86, 1 at 3.38 and 2 at 3.44 Å) and 3 Sr (1 at 3.40 and 2 at 3.45 Å)"}, "lowest_mixture_of_other_formulas": [{"formula": "MgAg", "space_group": "Pm-3m", "share_of_atoms": 0.389, "formation_energy_eV_per_atom": -0.211, "structure_is_from": "the Materials Project"}, {"formula": "SrMg4Ag2", "space_group": "P4_2/mnm", "share_of_atoms": 0.389, "formation_energy_eV_per_atom": -0.2, "structure_is_from": "Alexandria"}, {"formula": "SrAg", "space_group": "Pnma", "share_of_atoms": 0.222, "formation_energy_eV_per_atom": -0.289, "structure_is_from": "the Materials Project"}], "energy_above_that_mixture_meV_per_atom": 22}, "structure": {"cell": {"a": 4.605, "b": 6.015, "c": 10.184}, "sites": [["Sr", "1a", 0, 0, 0], ["Sr", "1g", 0, 0.5, 0.5], ["Mg", "1d", 0.5, 0, 0.5], ["Mg", "4v", 0.5, 0.2517, 0.2405], ["Ag", "1f", 0.5, 0.5, 0], ["Ag", "2q", 0, 0, 0.331], ["Ag", "2r", 0, 0.5, 0.1661]], "relaxed_in": "r²SCAN", "before_relaxation": {"source": "a calculated one from the Alexandria database", "space_group": "Pmmm", "cell": {"a": 4.668, "b": 5.974, "c": 10.287}, "sites": [["Sr", "1a", 0, 0, 0], ["Sr", "1g", 0, 0.5, 0.5], ["Mg", "1d", 0.5, 0, 0.5], ["Mg", "4v", 0.5, 0.252, 0.2412], ["Ag", "1f", 0.5, 0.5, 0], ["Ag", "2q", 0, 0, 0.3306], ["Ag", "2r", 0, 0.5, 0.1694]]}}, "notes_on_the_results": {"notes": ["The relaxed crystal is itself among the listed phases, one from Alexandria.", "No lower state came from starting with parallel spins."]}, "run_times": {"relaxation_and_ground_state": ["The learned potential PET-MAD, first guess at the structure, which DFT may not use (12 atoms): 11 s on 4 vCPUs (AMD EPYC).", "r²SCAN single point, 5 runs (12 atoms): from 12 s (120 k-points, light settings) to 94 s (336 k-points) on 4 vCPUs, summing to 3.1 min.", "r²SCAN relaxation, 2 runs (12 atoms, 4 steps): 28 s (140 k-points) and 87 s (336 k-points) on 4 vCPUs (Intel Xeon).", "r²SCAN single point with band energies (12 atoms, 168 k-points, bands at 174 k-points): 70 s on 4 vCPUs (Intel Xeon Platinum 8259CL).", "Together these used 26 vCPU-minutes."]}}